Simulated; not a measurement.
{"formula": "Ba2CuZn3Sn4", "space_group": "P-4m2", "property": "optical response and colour of a metal", "method": {"name": "r²SCAN", "program": "dft", "known_error": "In our tests on 21 metals, its reflectance near 633 nm missed the measured one by 4 percentage points in the median, but by 19 to 28 in copper, TiN and AuAl₂, and in an earlier test by 38 in VN."}, "notes": ["The spectrum is that of independent particles, without local fields or spin–orbit coupling. The free electrons' damping isn't calculated, but taken as 0.1 eV. The transitions between bands are smeared by 0.1 eV, and their lifetimes, which would smooth peaks and dips, are left out.", "A reflectance is a flat surface's at normal incidence, and the colour is that of its mirror reflection in daylight. They and ε are means over polarisations. The film is free-standing and has that mean ε, and the sunlight is AM1.5G. The sphere is far smaller than the wavelength, and a value for a range is a mean over photon energy. The dip is the lowest clear local minimum from 390 to 750 nm, and its place is only rough.", "The lowest plasmon is taken as the first energy at which ε₁ rises through zero with an ε₂ under 2, or under 5 if that zero is sharp. The strongest peak of energy loss can lie far higher. Over 8 eV ε₁ often grazes zero, so the plasmon can be many eV wide, and another zero could have counted. Its energy hasn't been tested against measurement."], "values": {"unscreened_plasma_energy_of_free_electrons_eV": 3.81, "least_unscreened_plasma_energy_over_polarisations_eV": 2.93, "polarisation_of_plasmon_and_onset": "across c", "lowest_plasmon_eV": 11.45, "interband_onset_eV": null, "reflectance_percent": {"450 nm": 55, "550 nm": 51, "633 nm": 50, "650 nm": 49}, "permittivity_at_633_nm": {"ε1": 4.2, "ε2": 19}, "dip_in_reflectance": {"wavelength_nm": 720, "reflectance_percent": 48}, "interband_ε2": {"0.5 eV": 80, "0.75 eV": 30, "1 eV": 15, "1.25 eV": 11, "1.5 eV": 13, "2 eV": 19, "3 eV": 15, "5 eV": 6.1}, "colour_CIELAB": {"L*": 77, "a*": -1, "b*": -4, "C*": 4}, "sunlight_absorbed_by_an_opaque_piece_percent": 42, "daylight_through_a_10_nm_film_percent": 22, "width_of_hyperbolic_range_eV": 0.08, "absorption_of_a_small_sphere_in_water_um2_per_um3": {"400 to 700 nm": 14, "700 to 1350 nm": 7.3}, "mean_interband_ε2_from_800_to_2500_nm": 24}, "structure": {"cell": {"a": 4.724, "c": 11.214}, "sites": [["Ba", "2g", 0, 0.5, 0.2393], ["Cu", "1a", 0, 0, 0], ["Zn", "1b", 0.5, 0.5, 0], ["Zn", "2g", 0, 0.5, 0.6392], ["Sn", "1c", 0.5, 0.5, 0.5], ["Sn", "1d", 0, 0, 0.5], ["Sn", "2g", 0, 0.5, 0.879]], "relaxed_in": "r²SCAN", "starting_structure": "a calculated one from the Alexandria database"}, "ground_state": {"method": "r²SCAN", "program": "dft", "energy_above_hull_meV_per_atom": 38, "magnetic_order": "none"}, "notes_on_the_results": {"notes": ["The free electrons' plasma energy is 3.81 eV (4.2 across c and 2.9 along c). The plasmon is given for light polarised across c, where the crystal conducts best. That polarisation's ε₁ first rises through zero at 1.69 eV, but with an ε₂ of 13 that is too damped to count as a plasmon. The lowest zero that is sharp, or has little loss, is the plasmon at 11.45 eV.", "Up to 8 eV, the mean ε₂ of the transitions between bands has a local peak of 21 at 2.4 eV. For light polarised across c, the ε₂ of the transitions between bands is already over 1 at 0.3 eV, the lowest energy that is looked at, so no onset is given. A clear window, in which it stays under 1 just above the plasmon, is looked for only where the plasmon lies under 5 eV.", "At 633 nm, depending on the polarisation, it reflects 48% across c and 53% along c, a contrast of 5 points.", "The absorption of a small sphere of it in water has no strong, clear peak between 0.5 and 5 eV, but rises to 88 μm² per μm³ by 5 eV. The sphere's plasmon needs ε₁ near −3.5 and a small ε₂.", "From 1.16 eV to 1.24 eV the crystal is hyperbolic: ε₁ is negative for one polarisation and positive for another, and in both larger in size than ε₂. The loss matters least at 1.19 eV, where ε is −18 + 15i across c and 7.6 + 6.0i along c. Its lower end is set by the positive ε₁, and just beyond it ε is 5.4 + 5.9i along c. Its upper end is set by the negative ε₁, and just beyond it ε is −14 + 15i across c."]}, "run_times": {"this_property": ["r²SCAN single point with independent-particle optics (10 atoms, 256 k-points, 128-point k-mesh for the optics, 146 bands, k·p interpolation between the k-points): 2.0 min on 4 vCPUs (AMD EPYC)."]}}